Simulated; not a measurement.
{"formula": "Ca3Ge3Si", "space_group": "C2/m", "property": "optical response and colour of a metal", "method": {"name": "r²SCAN", "program": "dft", "known_error": "In our tests on 21 metals, its reflectance near 633 nm missed the measured one by 4 percentage points in the median, but by 19 to 28 in copper, TiN and AuAl₂, and in an earlier test by 38 in VN."}, "notes": ["The spectrum is that of independent particles, without local fields or spin–orbit coupling. The free electrons' damping isn't calculated, but taken as 0.1 eV. The transitions between bands are smeared by 0.1 eV, and their lifetimes, which would smooth peaks and dips, are left out.", "A reflectance is a flat surface's at normal incidence, and the colour is that of its mirror reflection in daylight. They and ε are means over polarisations. The film is free-standing and has that mean ε, and the sunlight is AM1.5G. The sphere is far smaller than the wavelength, and a value for a range is a mean over photon energy. The dip is the lowest clear local minimum from 390 to 750 nm, and its place is only rough.", "The lowest plasmon is taken as the first energy at which ε₁ rises through zero with an ε₂ under 2, or under 5 if that zero is sharp. The strongest peak of energy loss can lie far higher. Over 8 eV ε₁ often grazes zero, so the plasmon can be many eV wide, and another zero could have counted. Its energy hasn't been tested against measurement."], "values": {"unscreened_plasma_energy_of_free_electrons_eV": 2.33, "least_unscreened_plasma_energy_over_polarisations_eV": 1.64, "polarisation_of_plasmon_and_onset": "in the direction in which the crystal conducts best", "lowest_plasmon_eV": 13.97, "interband_onset_eV": null, "reflectance_percent": {"450 nm": 45, "550 nm": 43, "633 nm": 43, "650 nm": 44}, "permittivity_at_633_nm": {"ε1": 6.4, "ε2": 13}, "dip_in_reflectance": {"wavelength_nm": 610, "reflectance_percent": 43}, "interband_ε2": {"0.5 eV": 29, "0.75 eV": 27, "1 eV": 23, "1.25 eV": 21, "1.5 eV": 16, "2 eV": 12, "3 eV": 17, "5 eV": 7.4}, "colour_CIELAB": {"L*": 72, "a*": 0, "b*": -2, "C*": 2}, "sunlight_absorbed_by_an_opaque_piece_percent": 52, "daylight_through_a_10_nm_film_percent": 31, "width_of_hyperbolic_range_eV": 0.0, "absorption_of_a_small_sphere_in_water_um2_per_um3": {"400 to 700 nm": 13, "700 to 1350 nm": 5.7}, "mean_interband_ε2_from_800_to_2500_nm": 23}, "structure": {"cell": {"a": 10.946, "b": 4.539, "c": 13.704, "beta": 108.89}, "sites": [["Ca", "4i", 0.0145, 0, 0.3802], ["Ca", "4i", 0.1052, 0, 0.9219], ["Ca", "4i", 0.2323, 0, 0.2284], ["Ge", "4i", 0.3261, 0, 0.4571], ["Ge", "4i", 0.3939, 0, 0.9242], ["Ge", "4i", 0.4821, 0, 0.7704], ["Si", "4i", 0.2712, 0, 0.6204]], "relaxed_in": "r²SCAN", "starting_structure": "a calculated one from the Alexandria database"}, "ground_state": {"method": "r²SCAN", "program": "dft", "energy_above_hull_meV_per_atom": 86, "magnetic_order": "none"}, "notes_on_the_results": {"notes": ["The free electrons' plasma energy is 2.33 eV (3.0 along b, 2.1 at 12° from c and 1.6 at 31° from a). The plasmon is given for light polarised in the direction in which the crystal conducts best. That polarisation's ε₁ first rises through zero at 2.04 eV, but with an ε₂ of 11 that is too damped to count as a plasmon. The lowest zero that is sharp, or has little loss, is the plasmon at 13.97 eV.", "Up to 8 eV, the mean ε₂ of the transitions between bands has a local peak of 17 at 3.0 eV. For light polarised in the direction in which the crystal conducts best, the ε₂ of the transitions between bands is already over 1 at 0.3 eV, the lowest energy that is looked at, so no onset is given. A clear window, in which it stays under 1 just above the plasmon, is looked for only where the plasmon lies under 5 eV.", "At 633 nm, by axis, ε is −0.73 + 11i along b, 8.1 + 16i at 37° from c and 12 + 10i at 18° from a. Depending on the polarisation, the reflectance runs from 39 to 45%, a contrast of 7 points by the unrounded values.", "The absorption of a small sphere of it in water has no strong, clear peak between 0.5 and 5 eV, but rises to 73 μm² per μm³ by 5 eV. The sphere's plasmon needs ε₁ near −3.5 and a small ε₂.", "From 0.40 eV to 2.03 eV, ε₁ is negative for one polarisation and positive for another, and that is the widest of several such stretches. But to count as hyperbolic it has to be larger in size than ε₂ in both, and no such range is 0.05 eV wide. Within that stretch it comes nearest at 1.56 eV, where ε is −7.7 + 17i along b and 13 + 14i nearly perpendicular to the bc plane."]}, "run_times": {"this_property": ["r²SCAN single point with independent-particle optics (14 atoms, 225 k-points, 199 bands, k·p interpolation between the k-points): 82 s on 16 vCPUs (AMD EPYC)."]}}